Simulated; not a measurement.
{"formula": "Ag3RuBr2F6", "space_group": "C2/m", "property": "altermagnetism and spin splitting", "method": {"name": "r²SCAN", "program": "dft", "known_error": "Its classing of a given order agreed with a second analysis for all 137 antiferromagnets in our tests, so it is as sure as the calculated order and structure."}, "notes": ["The remaining notes are on the crystal's structure and ground state.", "r²SCAN can choose the wrong magnetic order, or give one to a crystal that really has none."], "caution": "The crystal's structure or ground state is in some doubt; see the notes after the results.", "structure": {"cell": {"a": 13.509, "b": 6.873, "c": 4.706, "beta": 90.43}, "sites": [["Ag", "2a", 0, 0, 0], ["Ag", "4f", 0.25, 0.25, 0.5], ["Ru", "2d", 0, 0.5, 0.5], ["Br", "4i", 0.1883, 0, 0.1316], ["F", "4i", 0.3857, 0, 0.725], ["F", "8j", 0.0599, 0.3037, 0.721]], "relaxed_in": "r²SCAN", "starting_structure": "a calculated one from the Alexandria database"}, "values": {"is_altermagnet": false, "largest_spin_moment_within_a_sphere_μB": 1.53}, "ground_state": {"method": "r²SCAN", "program": "dft", "energy_above_hull_meV_per_atom": 0, "magnetic_order": "antiferromagnetic"}, "notes_on_the_results": {"notes": ["In the calculated order, spins are opposed in all of the Ru–Ru pairs at 4.71 Å. The real crystal's pattern can be another.", "It isn't an altermagnet, since a translation takes one spin's atoms to the other's, which makes the two spins' bands the same at every k-point. None of the orders that were searched is one.", "The remaining notes are on the crystal's structure and ground state.", "Without a U, the gap in r²SCAN of a compound with moments on an open d shell can be several times too narrow.", "The ground state leaves out spin–orbit coupling, which is strong on Ru, and can change or remove the moments, and with them the order and any gap."]}}